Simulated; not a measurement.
{"formula": "Hf3SiO8", "space_group": "I-42m", "property": "surface energy and band edges", "of": {"face": "(1 0 1)", "terminations": ["O, with Hf at 0.13 Å and O at 0.25 Å beneath it as cut", "O, with Hf at 0.16 Å and O at 0.61 Å beneath it as cut"]}, "method": {"name": "r²SCAN on a slab, with HSE06 for the band edges that are marked so", "program": "dft", "known_error": "In our tests on ten faces, ionisation energies were on average 0.4 eV off in HSE06 and 0.8 in r²SCAN, and up to 1.1 and 1.7 too low (MgO), and seven faces' affinities 0.3 and 0.4 eV off on average, and up to 0.9 and 1.2; the surface energy is untested."}, "notes": ["The band edges are the crystal's own, and leave out the face's states in the gap, which either side may hold.", "The cut breaks 24.6 Hf–O (2.02 to 2.48 Å) bonds per nm², for the two new faces together.", "The slab's two sides differ, so its energy and stress are their means, and any pair of numbers is in the order of the terminations.", "The slab is bare and stoichiometric. A learned potential (PET-OMat) chose its cut and starting positions, from which r²SCAN relaxed it, with its middle held. A reconstruction may have been missed.", "The values leave out spin–orbit coupling.", "The remaining notes are on the crystal's structure and ground state.", "The gap in r²SCAN is typically 20 to 30% too narrow, by our tests."], "values": {"mean_surface_energy_J_per_m2": 1.69, "ionisation_energy_eV": [6.9, 6.58], "electron_affinity_eV": [1.75, 1.43], "ionisation_energy_hse06_eV": [7.64, 7.28], "electron_affinity_hse06_eV": [1.33, 0.97], "filled_surface_states_above_valence_top_eV": 0.18, "empty_surface_states_below_conduction_bottom_eV": 0.52, "mean_tensile_surface_stress_averaged_over_directions_N_per_m": 3.0, "outer_atoms_move_out_from_slab_middle_A": [{"O": 0.26}, {"O": 0.06}]}, "structure": {"cell": {"a": 4.934, "c": 10.405}, "sites": [["Hf", "2a", 0, 0, 0], ["Hf", "4d", 0, 0.5, 0.25], ["Si", "2b", 0, 0, 0.5], ["O", "8i", 0.19, 0.19, 0.1614], ["O", "8i", 0.2026, 0.2026, 0.4162]], "relaxed_in": "r²SCAN", "starting_structure": "an ordered model of a disordered alloy, made by putting other elements into a structure from the Materials Project or the Crystallography Open Database and relaxing it with the learned potential PET-OMat", "slab": {"atoms": 60, "thickness_A": 22.3, "surface_cell": {"a": 4.93, "b": 6.26, "gamma": 113.2}}}, "ground_state": {"method": "r²SCAN", "program": "dft", "energy_above_hull_meV_per_atom": 58, "magnetic_order": "none"}, "run_times": {"this_property": ["The learned potential PET-OMat, first guess at the structure, which DFT may not use (12 atoms): 13 s on 4 vCPUs (Intel Xeon).", "The learned potential PET-OMat, screening and relaxations of candidate slabs, 3 runs (at most 128 atoms): from 2.4 min (1 face) to 14 min (12 faces) on 16 vCPUs, summing to 19 min.", "r²SCAN single point, 9 runs: from 9 s (24 atoms, 9 k-points, cell with vacuum) to 36 s (36 atoms, 25 k-points, cell with vacuum) on 4 vCPUs, summing to 3.1 min.", "r²SCAN single point, 6 runs (cell with vacuum): from 24 s (48 atoms, 12 k-points) to 55 s (72 atoms, 12 k-points) on 16 vCPUs (AMD EPYC), summing to 3.9 min.", "r²SCAN relaxation in a fixed cell (24 atoms, 16 k-points, cell with vacuum, 4 steps): 23 s on 4 vCPUs (Intel Xeon 6975P-C).", "r²SCAN relaxation in a fixed cell, 5 runs (cell with vacuum): from 16 s (36 atoms, 16 k-points, 6 steps) to 69 s (60 atoms, 12 k-points, 8 steps) on 16 vCPUs (AMD EPYC), summing to 3.1 min.", "r²SCAN single point with band energies, 3 runs (cell with vacuum): from 23 s (36 atoms, 25 k-points, bands at 24 k-points) to 91 s (60 atoms, 20 k-points, bands at 29 k-points) on 16 vCPUs (AMD EPYC), summing to 2.9 min.", "r²SCAN single point with band energies (12 atoms, 75 k-points, bands at 1 k-point): 7 s on 4 vCPUs (AMD EPYC).", "HSE06 single point with band energies (12 atoms, 75 k-points, bands at 5 k-points): 22 s on 16 vCPUs (AMD EPYC).", "HSE06 single point, 3 runs (cell with vacuum): from 88 s (24 atoms, 9 k-points) to 7.4 min (48 atoms, 4 k-points) on 16 vCPUs (AMD EPYC), summing to 13 min.", "Together these used 11 vCPU-hours.", "These runs were for 3 cuts of its faces together."]}}